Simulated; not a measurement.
{"formula": "AgFe2S3", "space_group": "Cmce", "property": "altermagnetism and spin splitting", "method": {"name": "r²SCAN", "program": "dft", "known_error": "Its classing of a given order agreed with a second analysis for all 137 antiferromagnets in our tests, so it is as sure as the calculated order and structure."}, "notes": ["The remaining notes are on the crystal's structure and ground state.", "A real form can lie above another if it is made at high pressure or temperature. DFT can also misrank two forms, as r²SCAN puts rutile above anatase, and hcp Co above bcc.", "r²SCAN's large moments can open a gap in a chalcogenide or pnictide of Fe, Co or Ni that is really a metal, as FeSe is, though a real gap may also be over twice as wide.", "r²SCAN can choose the wrong magnetic order, or give one to a crystal that really has none."], "values": {"is_altermagnet": false, "largest_spin_moment_within_a_sphere_μB": 3.21, "best_other_order_less_best_altermagnet_meV_per_magnetic_atom": -12}, "structure": {"cell": {"a": 11.589, "b": 6.589, "c": 12.943}, "sites": [["Ag", "8f", 0, 0.1451, 0.1956], ["Fe", "16g", 0.1648, 0.1592, 0.4372], ["S", "8f", 0, 0.2082, 0.876], ["S", "16g", 0.1768, 0.172, 0.6144]], "relaxed_in": "r²SCAN", "starting_structure": "a measured one from the Crystallography Open Database"}, "ground_state": {"method": "r²SCAN", "program": "dft", "energy_above_hull_meV_per_atom": 6, "magnetic_order": "antiferromagnetic"}, "notes_on_the_results": {"notes": ["In the calculated order, spins are parallel out to 2.65 Å, and opposed in all of the Fe–Fe pairs at 2.82 Å and in all at 3.82 Å. The real crystal's pattern can be another.", "It isn't an altermagnet, since an inversion takes one spin's atoms to the other's, which makes the two spins' bands the same at every k-point. Of the orders that were searched, the best altermagnet lies 12 meV per Fe higher.", "The remaining notes are on the crystal's structure and ground state.", "The crystal lies 6 meV per atom above another structure of this formula, a measured one (COD 9013697) in space group P2_1/c."]}}